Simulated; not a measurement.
{"formula": "Y2Au2Bi", "space_group": "P4/mbm", "property": "orbital make-up of the electronic states", "method": {"name": "r²SCAN+rVV10, with Löwdin's projections of the states", "program": "our DFT code", "known_error": "In our tests on 61 crystals, our DFT code and VASP agreed within 0.05 eV on a centre and 1 point on a share nine times in ten, but another choice of orbitals often changes a share by 10 to 60% of itself, and typically moves a centre by 0.1 eV, or by 0.3 for an early metal's d and 0.7 for a metal's p."}, "notes": ["Our DFT code projects the states on free atoms' orbitals, made orthogonal by Löwdin's method, and our own script averages over energy, so counts and shares are approximate.", "A shell's centre is the mean energy of the middle 80% of its filled states, over all its element's atoms, and its marks are the means around their 10% and 90% points. Its count includes its share of the bonds, so a formally empty shell has one too.", "Energies are from the Fermi level, and states are counted down to −12 eV, or −17 for Y 4d, Bi 6s and Bi 6p. A shell may have gaps between its marks, so its centre is a mean and needn't be a level. Weight in a distant band can pull a mark far out, and the centre too.", "Densities of states are of both spins, and are converged to about 5%, except beside narrow peaks and in dips. Those at the Fermi level are averaged over about 0.1 eV, so beside a steep edge they take in its tail.", "The rest of the states lies in shells that aren't named, such as most elements' outer s, or in no orbital, as between the atoms. Most metals' empty p shells aren't projected on, so their neighbours' counts and shares take in part of that weight.", "The d shell of Y is wide enough to take in part of the neighbours' states, so its weight in the filled states and at the Fermi level can be too high.", "These states are calculated without spin–orbit coupling, which would split Au 5d and Bi 6p."], "values": {"filled_shells": {"Y 4d": {"electrons_per_atom": 2.1, "centre_eV": -2.74, "lower_mark_eV": -6.6, "upper_mark_eV": -0.3}, "Au 5d": {"electrons_per_atom": 9.6, "centre_eV": -5.26, "lower_mark_eV": -6.1, "upper_mark_eV": -4.2}, "Bi 6s": {"electrons_per_atom": 1.8, "centre_eV": -11.21, "lower_mark_eV": -11.8, "upper_mark_eV": -5.9}, "Bi 6p": {"electrons_per_atom": 3.7, "centre_eV": -2.98, "lower_mark_eV": -6.0, "upper_mark_eV": -0.7}}, "states_at_the_fermi_level_per_eV_per_atom": 0.44, "mean_states_per_eV_per_atom_in_ranges_from_the_fermi_level": {"−1.5 to 0 eV": 0.49, "−0.3 to 0 eV": 0.47, "0 to 0.3 eV": 0.42, "0 to 1.5 eV": 0.63}, "shares_at_the_fermi_level_percent": {"Y 4d": 49, "Bi 6p": 21, "Au 5d": 4, "Bi 6s": 2, "the rest": 24}, "states_at_the_fermi_level_per_eV_per_atom_of_its_element": {"Y 4d": 0.54, "Au 5d": 0.042, "Bi 6s": 0.053, "Bi 6p": 0.46}}, "structure": {"cell": {"a": 7.794, "c": 3.97}, "sites": [["Y", "4g", 0.1692, 0.6692, 0], ["Au", "4h", 0.374, 0.874, 0.5], ["Bi", "2b", 0, 0, 0.5]], "relaxed_in": "r²SCAN+rVV10", "starting_structure": "a calculated one from the Alexandria database"}, "ground_state": {"method": "r²SCAN+rVV10", "program": "our DFT code", "energy_above_hull_meV_per_atom": 117, "magnetic_order": "none"}, "notes_on_the_results": {"notes": ["Within 1.5 eV of the Fermi level the density of states, per eV and atom and averaged over about 0.1 eV, is highest (0.91) at +1.40 eV. Within 1.5 eV of the Fermi level it is lowest (0.34) at −1.45 eV."]}, "run_times": {"this_property": ["Our DFT code, r²SCAN+rVV10 single point with density of states (10 atoms, 225 k-points, 1,377-point k-mesh for the density of states): 19 s on 16 vCPUs (AMD EPYC)."]}}